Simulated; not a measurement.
{"formula": "Cd2SiAs4", "space_group": "Pnma", "property": "spin–orbit splittings at the band edges", "method": {"name": "r²SCAN with spin–orbit coupling", "program": "dft", "known_error": "In our tests on 11 semiconductors with no atom heavier than tellurium, r²SCAN's split-off energies were typically 5% under the measured ones (in Carrier and Wei, arXiv:cond-mat/0403409), while its gaps are usually too narrow, and its spin splittings have had only one test against measurement (Sakano et al., arXiv:1205.3005)."}, "notes": ["The bands, and so the gap, were made self-consistent with spin–orbit coupling, with no atom moved.", "The crystal has an inversion, which with time reversal keeps every level twofold, so no band's spins are split.", "Coordinates of k are in the reciprocal axes of the conventional cell."], "values": {"r²SCAN_gap_without_the_coupling_eV": 0.51, "r²SCAN_gap_with_the_coupling_eV": 0.51, "valence_top_at": "Γ", "conduction_bottom_at": "near k = (0.31, 0, 0.46)", "valence_spin_splitting_meV": 0, "valence_spin_splitting_coefficient_α_eV_Å": 0, "conduction_spin_splitting_meV": 0, "conduction_spin_splitting_coefficient_α_eV_Å": 0}, "structure": {"cell": {"a": 7.279, "b": 7.362, "c": 12.652}, "sites": [["Cd", "8d", 0.0986, 0.0158, 0.13], ["Si", "4c", 0.4187, 0.25, 0.9195], ["As", "4c", 0.1049, 0.25, 0.9625], ["As", "4c", 0.1099, 0.25, 0.4264], ["As", "8d", 0.0389, -0.005, 0.673]], "relaxed_in": "r²SCAN", "starting_structure": "a guess, made by putting other elements into another crystal's structure, and relaxing or resizing it with learned potentials"}, "ground_state": {"method": "r²SCAN", "program": "dft", "energy_above_hull_meV_per_atom": 6, "magnetic_order": "none"}, "notes_on_the_results": {"notes": ["Without the coupling, neither edge is a threefold level that lies clear of the other bands, so no split-off energy is given.", "The remaining notes are on the crystal's structure and ground state.", "At its size, the gap in r²SCAN is typically 20 to 40% too narrow, by our tests, and can be under half the real one."]}, "run_times": {"this_property": ["r²SCAN+SOC single point with band energies (28 atoms, 24 k-points, with a search for the band edges over many further k-points): 56 s on 16 vCPUs (AMD EPYC)."]}}